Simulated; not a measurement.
{"formula": "MgTaCoIr", "space_group": "F-43m", "property": "surface energy and work function", "of": {"face": "(1 1 0)", "termination": "MgTaCoIr, with MgTaCoIr at 2.18 Å beneath it as cut"}, "method": {"name": "r²SCAN on a slab", "program": "dft", "known_error": "In our r²SCAN tests on four faces of Fe and Ni, work functions were 0.25 to 1.0 eV too low, and Fe's mean surface energy matched measurement; other magnets' are untested."}, "notes": ["The slab was started in the crystal's magnetic order, and no other was tried at the face.", "The surface stress is rough: in our test on one face of a metal, it went from 0.8 to 1.9 N/m with the mesh and the thickness.", "The moments are sizes, for each element's outermost atoms, however deep those lie. Each is within a sphere whose radius is about 0.4 of its atom's shortest bond, so a change in that bond at the face changes the value by that alone.", "The cut breaks 14.8 Co–Ir (3.09 Å), 14.8 Mg–Ta (3.09 Å), 7.4 Mg–Co (2.68 Å), 7.4 Mg–Ir (2.68 Å), 7.4 Ta–Co (2.68 Å) and 7.4 Ta–Ir (2.68 Å) bonds per nm², for the two new faces together.", "The slab is bare and stoichiometric. A learned potential (PET-OMat) chose its cut and starting positions, from which r²SCAN relaxed it. A reconstruction may have been missed, and no other thickness was tried.", "The values leave out spin–orbit coupling.", "The remaining notes are on the crystal's structure and ground state.", "r²SCAN can give a metal moments that are too large, or that the real one lacks, and can choose the wrong order."], "values": {"surface_energy_J_per_m2": 2.27, "work_function_eV": 4.52, "tensile_surface_stress_averaged_over_directions_N_per_m": 2.6, "outer_atoms_move_out_from_slab_middle_A": {"Mg": 0.36, "Ta": -0.13, "Ir": -0.13, "Co": -0.15}, "moment_within_spheres_of_topmost_atoms_μB": {"Co": 1.57}, "their_moment_within_spheres_in_the_crystal_μB": {"Co": 1.51}}, "structure": {"cell": {"a": 6.178}, "sites": [["Mg", "4a", 0, 0, 0], ["Ta", "4b", 0.5, 0.5, 0.5], ["Co", "4c", 0.25, 0.25, 0.25], ["Ir", "4d", 0.75, 0.75, 0.75]], "relaxed_in": "r²SCAN", "starting_structure": "a calculated one from the Alexandria database", "slab": {"atoms": 24, "thickness_A": 13.1, "surface_cell": {"a": 4.37, "b": 6.18, "gamma": 90.0}}}, "ground_state": {"method": "r²SCAN", "program": "dft", "energy_above_hull_meV_per_atom": 0, "magnetic_order": "antiferromagnetic"}, "run_times": {"this_property": ["The learned potential PET-OMat, first guess at the structure, which DFT may not use (8 atoms): 7 s on 4 vCPUs (Intel Xeon).", "The learned potential PET-OMat, screening and relaxations of candidate slabs, 3 runs (at most 96 atoms): from 30 s (1 face) to 1.8 min (8 faces) on 16 vCPUs (AMD EPYC), summing to 3.2 min.", "r²SCAN relaxation in a fixed cell, 6 runs (spin-polarised, cell with vacuum): from 41 s (16 atoms, 81 k-points, 5 steps) to 4.0 min (32 atoms, 36 k-points, 6 steps) on 16 vCPUs, summing to 12 min.", "r²SCAN single point, 11 runs (spin-polarised): from 17 s (8 atoms, 1,859 k-points) to 3.1 min (48 atoms, 56 k-points, cell with vacuum) on 16 vCPUs (AMD EPYC), summing to 13 min.", "Together these used 7.7 vCPU-hours.", "These runs were for 6 cuts of its faces together."]}}